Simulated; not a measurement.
{"formula": "PuPb3", "space_group": "Pm-3m", "property": "relaxed structure and formation energy", "method": {"name": "r²SCAN", "program": "dft", "known_error": "On compounds of Pa to Cm in our tests, with or without rVV10, it missed over 50 measured formation enthalpies by 0.07 to 0.08 eV per atom and 147 volumes by 2.2% on average."}, "notes": ["A learned potential took the relaxation's first steps, and DFT finished it. No distortion of lower symmetry was looked for, except any that an order of spins or orbitals brings, so the crystal may be unstable against one.", "The hull is built from a list of measured and predicted phases of these elements, in the same method. Most of those were relaxed by a learned potential and then loosely by DFT, which in a few left the potential's cell as it was.", "In our tests the cohesive energies of Th to Cm missed by up to 1 eV per atom.", "Without spin–orbit coupling, which lowers free atoms of Tl, Pb, Bi and Po, the cohesive energy is too high.", "The density takes Pu's mass number as 244.", "The states at the Fermi level are averaged over about 0.1 eV.", "The formation energy is relative to distorted δ-Pu (not its usual form, antiferromagnetic in r²SCAN, unlike the real metal) and fcc Pb.", "A partly filled 5f shell has several states in r²SCAN, and a calculation can end in one that is up to 0.1 eV per atom above the lowest, with another gap and another ranking of the magnetic orders. In our tests, r²SCAN's volumes for metals with moments on plutonium ran from 6% too small to 10% too large.", "The moments on plutonium are the spins alone, without the orbital moment, which opposes the spin and is usually as large or larger. The real moments on plutonium, and their order, may be quite different, and in many such metals they vanish. With five 5f electrons plutonium's real moment is about 1 μB at most, and with six it is zero, so a larger spin here doesn't mean a larger real moment.", "Plutonium has no stable isotope, so this crystal is radioactive.", "DFT can miss strong correlation in the 5f bands of plutonium, so the real states at the Fermi level may be quite different.", "r²SCAN can give a metal moments that are too large, or that the real one lacks, and can choose the wrong order."], "values": {"formation_energy_eV_per_atom": -0.354, "energy_above_hull_meV_per_atom": 0, "cohesive_energy_eV_per_atom": 3.28, "band_gap_eV": 0.0, "states_at_fermi_level_per_eV_per_atom": 1.18, "unenhanced_sommerfeld_coefficient_mJ_per_K2_per_mol_of_atoms": 2.78, "density_g_per_cm3": 12.5, "volume_Å3_per_atom": 28.75, "magnetic_order": "antiferromagnetic", "kind_of_order_is_decided_in_this_method": true, "net_moment_μB_per_formula_unit": 0.0, "formation_energy_with_spin_orbit_eV_per_atom": -0.346, "band_gap_with_spin_orbit_eV": 0.0, "states_at_fermi_level_with_spin_orbit_per_eV_per_atom": 1.02, "dimensions_of_bonding": 3, "is_polar": false, "nearest_neighbours_Å": {"Pu–Pb": 3.44}, "neighbours": {"Pu": "12 Pb at 3.44 Å [cuboctahedron]", "Pb": "4 Pu at 3.44 Å and 8 Pb at 3.44 Å [cuboctahedron]"}, "lowest_mixture_of_other_formulas": [{"formula": "PuPb2", "space_group": "I4_1/amd", "share_of_atoms": 0.75, "formation_energy_eV_per_atom": -0.373, "structure_is_from": "the Materials Project"}, {"formula": "Pb", "share_of_atoms": 0.25}], "energy_above_that_mixture_meV_per_atom": -74}, "measured": ["Measured at an unlisted temperature: a = 4.808 Å (International Conference on Peaceful Uses of Atomic Energy, Geneva 1958: Proceedings 8, 826, 1955; COD 1537741). The relaxed volume is 3.5% larger.", "Measured: density 12.86 g/cm³ (probably ordered AuCu3 type, X-ray).", "Measured: volume 27.79 Å³/atom (diffraction)."], "structure": {"cell": {"a": 4.863}, "sites": [["Pu", "1a", 0, 0, 0], ["Pb", "3c", 0, 0.5, 0.5]], "relaxed_in": "r²SCAN", "before_relaxation": {"source": "a measured one from the Crystallography Open Database", "space_group": "Pm-3m", "cell": {"a": 4.808}, "sites": [["Pu", "1a", 0, 0, 0], ["Pb", "3c", 0, 0.5, 0.5]]}}, "notes_on_the_results": {"notes": ["The values with spin–orbit coupling rest on a further run, with no atom moved and the spins started along c. All the others leave it out. With Pa to Cm we haven't tested the coupling's effect on the formation energy, which can differ much between functionals. The coupling's change in the states at the Fermi level is so large that it may come from a sharp peak in the density of states, and is then unreliable. The coupling's change in the states at the Fermi level is only rough, above all near a band's edge, since its tetrahedra aren't corrected for the bands' curvature.", "Learned potentials relaxed some other structures of this formula and put them higher, and DFT didn't calculate them. The nearest is in space group P6_3/mmc, and is estimated to lie about 80 meV per atom higher.", "The relaxed crystal is itself among the listed phases, and the Materials Project or the COD lists a sample in its space group."]}, "run_times": {"relaxation_and_ground_state": ["r²SCAN single point, 8 runs (spin-polarised): from 6 s (8 atoms, 6×6×6 k-mesh, light settings) to 45 s (8 atoms, 384 k-points) on 4 vCPUs, summing to 2.8 min.", "r²SCAN relaxation (4 atoms, 500 k-points, spin-polarised, 4 steps): 25 s on 4 vCPUs (AMD EPYC 9R45).", "r²SCAN relaxation (4 atoms, 2,048 k-points, spin-polarised, 3 steps): 26 s on 16 vCPUs (Intel Xeon).", "r²SCAN single point with band energies (8 atoms, 384 k-points, bands at 121 k-points, spin-polarised): 2.1 min on 4 vCPUs (Intel Xeon Platinum 8488C).", "r²SCAN single point with density of states (8 atoms, 72 k-points, 576-point k-mesh for the density of states, spin-polarised): 22 s on 4 vCPUs (Intel Xeon 6975P-C).", "r²SCAN+SOC single point with density of states (8 atoms, 72 k-points, 576-point k-mesh for the density of states): 5.0 min on 4 vCPUs (AMD EPYC 9R45).", "Together these used 50 vCPU-minutes."]}}